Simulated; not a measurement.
{"formula": "Cu2HfTe2Se", "space_group": "C2/m", "property": "point defect", "of": {"defect": "Nb on Hf's site"}, "method": {"name": "HSE06 supercell at one k-point, with the atoms held where r²SCAN left them after a search in PBEsol, and corrected for its size", "program": "VASP 6.6.1, with our DFT code for the band gap and the permittivities, our DFT code for the step to the valence-band top, and pydefect 0.10.1 for the correction", "known_error": "Twenty donors' levels were 0.13 eV from measured ones on average, but the eight deeper than 0.1 eV were 0.3 off and the worst 1.2. Any check of this hybrid's levels against measurement, here or in the notes, used r²SCAN's step from the supercell's highest filled level to the valence-band top. None was repeated with the hybrid's own step, which is used here. That step is calculated in our DFT code, and is taken to be the same in VASP."}, "notes": ["Charges from +1 to −3 were calculated, in a supercell of 48 atoms whose images lie 10.8 Å apart. There, at one mean-value k-point, away from Γ, VASP relaxed 21 defect structures with PBEsol, and then, with r²SCAN, the best at each charge that the defect held. A relaxation stops, often at its first step in the second functional, once it is predicted to gain under 4 meV more in the first or 8 meV in the second, and that gain is counted. One that runs out of steps may have up to 50 meV left. The size correction (after Kumagai and Oba) uses a static permittivity of 11 to 20 by axis.", "Where Nb has a partly filled d or f shell, its levels are less sure, since its structures and spins come from semilocal functionals, and a hybrid too can misplace such a shell.", "Each charge's spin was chosen at a k-point that splits degenerate levels, and in PBEsol unless another came close there, so a higher one may be the true one. Only the nearest neighbours are listed, so longer bonds may be left out.", "The remaining notes are on the crystal's structure and ground state.", "r²SCAN puts Cu's and Ag's filled d levels too high, so such a compound's gap is typically 0.6 to 1.1 eV too narrow, and can close."], "structure": {"cell": {"a": 19.885, "b": 4.021, "c": 7.238, "beta": 98.39}, "sites": [["Cu", "4i", 0.0451, 0, 0.1569], ["Cu", "4i", 0.287, 0, 0.5761], ["Hf", "4i", 0.3579, 0, 0.9488], ["Te", "4i", 0.2498, 0, 0.2166], ["Te", "4i", 0.419, 0, 0.6294], ["Se", "4i", 0.083, 0, 0.854]], "relaxed_in": "r²SCAN", "starting_structure": "a calculated one from the Open Quantum Materials Database"}, "values": {"host_band_gap_eV": 0.89, "stable_charges": [0, -1], "transition_levels": [{"charges": "0/-1", "above_valence_band_eV": 0.74, "below_conduction_band_eV": 0.15}]}, "ground_state": {"method": "r²SCAN", "program": "our DFT code", "energy_above_hull_meV_per_atom": 14, "magnetic_order": "none"}, "notes_on_the_results": {"notes": ["VASP then ran HSE06 on five of the defect's structures and on the perfect cell, with the atoms held. Those are the states that were stable in r²SCAN or might become so, with any other spin that lay lowest in PBEsol but that neither of the two could hold, and the hybrid hasn't tested any other charge. The valence-band top is the perfect cell's highest level, moved by HSE06's own step from its k-point to the true top, and the gap of 0.9 eV is HSE06's by our DFT code. These values leave out spin–orbit coupling, which narrows the ground state's gap by 0.09 eV. The step from the perfect cell's highest filled level to the valence-band top is 0.38 eV, by two HSE06 runs in our DFT code on r²SCAN's structures: the perfect supercell at its one k-point, and the crystal's own cell on a k-mesh. Having only one k-point shifts that level, usually downwards through the exact exchange, and counting the step from it cancels that error.", "As the Fermi level rises through the gap, the defect's charge goes from 0 to −1. (0/−1) lies 0.74 eV above the valence-band top and 0.15 eV below the conduction-band bottom. No positive state was found to be stable in the gap (though the crossing (+1/0) lies only 0.01 eV inside the valence band).", "Counting from the valence-band top, the study from r²SCAN's energies, in the same gap, has (+1/0) at 0.24 eV; (0/−1) at 0.84 eV.", "At a charge of 0, with one unpaired electron and 86% of the atoms' spin on one Nb, it has 2 Se at 2.63 Å, 4 Te at 2.68 to 3.10 Å and 3 Cu at 2.83 to 2.95 Å, where Hf had 2 Se at 2.64 Å, 4 Te at 2.76 to 3.10 Å and 3 Cu at 2.86 to 2.96 Å. At a charge of −1, with two unpaired electrons and 87% of the atoms' spin on one Nb, it has 2 Se at 2.66 to 2.75 Å, 4 Te at 2.81 to 3.04 Å and 3 Cu at 2.86 to 3.06 Å, where Hf had 2 Se at 2.64 Å, 4 Te at 2.76 to 3.10 Å and 3 Cu at 2.86 to 2.96 Å."]}, "run_times": {"this_property": ["Our DFT code, r²SCAN single point (12 atoms, 36 k-points): 14 s on 4 vCPUs (AMD EPYC).", "Our DFT code, HSE06 single point with band energies (12 atoms, 64 k-points, bands at 4 k-points): 6.8 min on 16 vCPUs (AMD EPYC).", "Our DFT code, HSE06 single point (12 atoms, 64 k-points): 3.2 min on 16 vCPUs (AMD EPYC).", "Our DFT code, r²SCAN single point with band energies (12 atoms, 80 k-points, bands at 4 k-points): 19 s on 4 vCPUs (AMD EPYC).", "Our DFT code, r²SCAN DFPT Γ-point phonons, permittivity and Born charges with their ground state (12 atoms, 135 k-points, 375-point k-mesh for the density and further k-points of its own for the field's response): 5.8 min on 16 vCPUs (AMD EPYC).", "pydefect, finite-size charge corrections, 32 runs: 2 to 4 s each on 4 vCPUs, summing to 67 s.", "Our DFT code, HSE06 single point of the perfect supercell for the step to the valence-band top (48 atoms, 1 k-point): 86 s on 16 vCPUs (Intel Xeon).", "Our DFT code, HSE06 single point with band edges for the step to the valence-band top (12 atoms, 84 k-points): 2.1 min on 16 vCPUs (Intel Xeon).", "Its runs, timed or not, include those on the perfect crystal, and the semilocal search for the defect's structures."]}}